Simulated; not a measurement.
{"formula": "LiSc3Cl8", "space_group": "R-3m", "property": "magnetic moments under pressure", "method": {"name": "r²SCAN+rVV10, from cells of slightly less and more volume with the shape and atoms relaxed, at 0 K", "program": "dft", "known_error": "In our tests of r²SCAN on three strongly magnetic metals, the net moment's fall with pressure was within 12% of the measured one in two of them, but three times too small in YFe₂, and in 29 crystals whose d ln m/d ln V was 1 or more, another meta-GGA found no magnetic order in half, and typically differed by a factor of two in the rest."}, "notes": ["Its molecules, chains or layers are only weakly bound to one another, so the modulus, and any slope per GPa, is rough.", "The remaining notes are on the crystal's structure and ground state.", "Without a U, r²SCAN+rVV10 can turn an insulating oxide or halide with moments into a metal.", "r²SCAN+rVV10 can give a metal moments that are too large, or that the real one lacks, and can choose the wrong order."], "caution": "The crystal's structure or ground state is in some doubt; see the notes after the results.", "values": {"log_moment_slope_with_log_volume": 0.23, "hydrostatic_bulk_modulus_GPa": 20.6}, "structure": {"cell": {"a": 7.253, "c": 17.809}, "sites": [["Li", "3a", 0, 0, 0], ["Sc", "9e", 0.5, 0, 0], ["Cl", "6c", 0, 0, 0.2489], ["Cl", "18h", 0.1662, 0.8338, 0.0801]], "relaxed_in": "r²SCAN+rVV10", "starting_structure": "a calculated one from the Alexandria database"}, "ground_state": {"method": "r²SCAN+rVV10", "program": "dft", "energy_above_hull_meV_per_atom": 0, "magnetic_order": "antiferromagnetic", "kind_of_order_is_decided_in_this_method": false}, "notes_on_the_results": {"notes": ["With 2% less and more volume (steps of 0.02 in ln V), and the shape and atoms relaxed, in the same magnetic order, the pressure changes by +0.45 and −0.37 GPa, which is a bulk modulus of 20.6 GPa. Each 1% of volume changes a by 0.19% and c by 0.63%.", "The integral of the spin density's size, which is 0.17 μB per atom, changes by −0.50% when squeezed and by +0.43% when stretched, so d ln m/d ln V is 0.23.", "The remaining notes are on the crystal's structure and ground state.", "The crystal's relaxation began in space group C2/m with 12 atoms in the primitive cell, and ended within 0.03 Å of the higher symmetry of space group R-3m.", "The magnetic order is undecided, since the lowest states are too close to rank with confidence."]}, "run_times": {"this_property": ["r²SCAN+rVV10 relaxation in a fixed cell, 9 runs (24 atoms, 192 k-points, spin-polarised): from 22 s to 85 s (both of those: 2 steps) on 16 vCPUs, summing to 9.1 min."]}}